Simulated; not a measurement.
{"material": "amorphous Al₇₇Si₂₃ oxynitride with 50% N", "nominal_atomic_percent": {"Al": 33.6, "N": 28.18, "O": 28.18, "Si": 10.03}, "how_its_cells_were_made": "The learned potential PET-MAD-S 1.6 cooled 6 melts of about 102 atoms (starting temperature 3600 to 4200 K) at 79 to 93 K/ps, with its pressure corrected to DFT's, to 45% of their starting temperature, and then to 300 K in a few ps. VASP, in r²SCAN+rVV10 without spin, then relaxed each glass's atoms and volume at 0 K. Springs kept the hot anions from pairing. So fast a quench leaves more disorder than a real glass has, and the composition may really crystallise or unmix.", "cell": "Number 1 of 6. One cell's values scatter about the glass's.", "atoms_in_the_cell": {"Al": 35, "N": 29, "O": 29, "Si": 10}, "structure": {"method": "A learned potential's quench, last relaxed in r²SCAN+rVV10 by our DFT code.", "cubic_cell_side_angstrom": 10.296, "positions_angstrom": {"Al": [[6.58, 1.93, 10.29], [1.21, 2.66, 9.9], [2.79, 4.49, 7.64], [1.89, 2.24, 2.64], [9.38, 0.98, 4.48], [5.02, 0.28, 6.23], [3.98, 1.82, 8.8], [6.66, 0.21, 3.42], [0.11, 5.84, 6.24], [8.41, 9.83, 0.56], [2.56, 10.13, 0.79], [0.28, 4.95, 8.97], [7.31, 7.36, 9.97], [1.84, 7.49, 7.79], [7.22, 7.95, 5.53], [7.8, 1.96, 6.79], [0.25, 8.11, 10.08], [1.5, 7.61, 2.36], [5.69, 7.6, 2.75], [6.59, 9.64, 8.09], [5.71, 9.7, 1.06], [5.52, 3.37, 7.33], [6.12, 2.85, 4.72], [5.41, 4.81, 9.64], [0.07, 8.44, 4.89], [8.73, 7.34, 2.43], [0.17, 4.82, 2.03], [9.06, 9.2, 7.59], [4.39, 1.81, 2.27], [7.87, 5.34, 7.37], [2.73, 7.12, 4.96], [0.42, 2.65, 6.96], [1.98, 0.85, 5.36], [7.1, 5.47, 3.35], [3.49, 5.08, 2.29]], "N": [[4.81, 0.26, 8.13], [2.87, 5.22, 4.24], [2.06, 4.25, 9.37], [5.21, 9.4, 2.97], [5.42, 2.96, 9.3], [5.19, 7.85, 8.46], [1.29, 6.71, 9.39], [0.26, 9.24, 8.59], [6.05, 1.86, 6.22], [7.15, 5.5, 9.77], [8.44, 5.44, 2.11], [7.27, 7.32, 3.75], [0.18, 4.45, 3.89], [9.28, 2.45, 5.71], [1.27, 4.32, 6.46], [2.85, 8.12, 3.44], [7.99, 2.93, 0.72], [1.37, 1.12, 7.05], [0.64, 2.9, 1.39], [4.51, 6.88, 5.57], [1.19, 7.36, 6.02], [10.26, 7.63, 3.29], [8.87, 8.03, 0.62], [1.82, 5.8, 1.64], [3.57, 10.27, 5.15], [5.21, 5.67, 3.02], [2.25, 1.06, 9.64], [1.91, 2.43, 4.44], [2.92, 0.62, 2.42]], "O": [[9.78, 4.95, 0.21], [4.03, 5.53, 0.36], [6.16, 7.9, 1.0], [0.48, 10.2, 4.75], [9.53, 5.82, 7.86], [3.68, 2.97, 7.41], [8.13, 0.43, 7.58], [1.44, 8.78, 0.96], [6.93, 0.07, 9.85], [9.63, 0.75, 0.55], [5.72, 1.8, 3.42], [5.2, 4.19, 5.37], [8.95, 8.35, 6.02], [2.67, 9.06, 8.15], [3.42, 3.27, 2.14], [7.38, 10.18, 1.9], [3.15, 6.26, 7.59], [5.24, 1.19, 0.93], [5.15, 5.11, 7.89], [7.8, 8.34, 8.51], [9.2, 1.85, 3.01], [7.5, 3.84, 4.11], [7.39, 3.65, 7.39], [6.76, 6.57, 6.7], [6.23, 9.24, 6.28], [7.87, 0.16, 4.62], [10.26, 3.07, 8.63], [4.05, 9.33, 0.15], [8.82, 5.23, 5.67]], "Si": [[9.37, 2.1, 1.43], [4.53, 5.47, 4.64], [9.09, 3.88, 4.72], [4.2, 9.11, 8.8], [1.5, 0.09, 8.33], [5.02, 6.68, 7.22], [1.65, 4.06, 4.74], [8.18, 4.67, 0.58], [3.6, 9.63, 3.58], [2.37, 5.68, 10.29]]}}, "density": {"method": "The volume that VASP's r²SCAN+rVV10 gave after the learned potential's quench.", "known_error": "It was 4% from the measured density (root mean square) in 45 oxide glasses and dense films.", "g_per_cm3": 3.19}, "thermal_conductivity": {"method": "Calculated by the harmonic theory of Allen and Feldman, in r²SCAN+rVV10 without spin, by our plane-wave PAW DFT code. That relaxed the cell's atoms again at its volume, to 0.003 eV/Å, and found its force constants by perturbation theory, at 500 eV and Γ. They were interpolated to 4×4×4 wavevectors, with the long-ranged forces of the Born charges. A mode's diffusivity sums its couplings to the others by the heat flux, and we gave that sum's delta function a Gaussian's standard deviation of 1.6 meV, which is four spacings of the lower half of the modes. The modes have Bose–Einstein statistics, and the structure is frozen at every temperature. Anharmonicity, the long free paths of sound waves, any electrons' heat and a film's interfaces are left out.", "known_error": "It usually reads low, and it failed its check on films. For about 55 bulk oxide glasses at room temperature, it gave a median 0.8 of the measured value, and 0.65 to 1.1 for eight in ten. About a quarter of those were measured as diffusivities, which we multiplied by our own heat capacities. For 19 oxide and nitride films the median was 0.8 too, but that range was 0.5 to 1.6, and it predicted the changes between one laboratory's films no better than assuming none. In–Zn and In–Ga–Zn oxides read 0.45 to 0.75, and no oxide of Hf or Zr could be checked. Other temperatures are nearly unchecked, and the cold values can be much lower still, as Si₃N₄'s was at 100 K.", "cautions": ["Some of these results are doubtful; see the notes after them."], "at_300_k_w_per_m_k": 1.53, "along_x_y_and_z_at_300_k_w_per_m_k": [1.56, 1.48, 1.56], "by_temperature_w_per_m_k": {"100 K": 0.555, "150 K": 0.908, "200 K": 1.18, "250 K": 1.38, "300 K": 1.53, "400 K": 1.73, "500 K": 1.84, "600 K": 1.91}, "notes_on_the_results": {"cautions": ["In this cell, halving or doubling the Gaussian changes the value at 100 K by 14%."]}}, "dielectric_response": {"method": "Perturbation theory in r²SCAN+rVV10 by our DFT code, on a shifted 2×2×2 mesh, with the ions' part from the harmonic modes at Γ. One soft mode can dominate that part in a cell.", "known_error": "These weren't themselves checked against measurements. In 356 oxide cells both constants were a median 2% above those of a method in VASP, whose static constant erred by about 25% against measured oxides. That one was 1.6 to 1.8 times too high for five of nine films with much La or Zr, and only 0.4 to 0.6 of the four highest measured constants, those of Nb₂O₅, SrTa₂O₆, LaLuO₃ and a bismuth borate.", "electronic_dielectric_constant": 3.58, "static_dielectric_constant": 10.7, "mean_born_charges_e": {"Al": 2.76, "N": -2.36, "O": -2.04, "Si": 3.11}}, "run_times": ["r²SCAN+rVV10 relaxation, perturbation theory with a field and Allen–Feldman sums in our DFT code (103 atoms): 313 s on 16 vCPUs (AMD EPYC)."]}